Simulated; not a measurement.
{"material": "amorphous SiO₂/largely crystalline HfO₂ with an oxide layer of 75% Sr and 25% Li", "family": "dipole layers between amorphous silica and largely crystalline hafnia", "design": {"dopant": "Sr", "codopant": "Li", "share": 25}, "added_cations_1e14_per_cm2": {"Li": 1.81, "Sr": 5.44}, "method": "Learned potentials made this structure. NEP89 quenched the two films, and PET-MAD relaxed them, and then, with every mass set to 25 u, melted the middle of the stack at 5000 K, held it at 3200 K for 4.5 ps, cooled it to 1400 K in 9 ps and then to 100 K, and relaxed it. r²SCAN at 500 eV (PAW, Γ point, dipole correction) then relaxed it for up to 12 steps, towards 0.12 eV/Å. Atoms tagged 0 stayed where the potentials put them, and those tagged 2 moved as one body. The undoped stacks' and crystalline oxides' values were calculated beforehand in the DFT code, with the same PAW files. A threshold shift is the vacuum step of a blank, which is the same stack with a layer of HfO₂, less this stack's.", "check_against_measurements": "This method missed its check: for six elements, differences between mean shifts were 0.32 V off, where 0.25 was allowed and predicting no change gives 0.44. That supports a large change's direction, and not its size. The other quantities are unchecked. No measured shift was compared for Li. Measured with Sr alone, in other stacks: the most negative of five caps of unknown dose (Kirsch et al., Applied Physics Letters, 2008), whose shifts were 0.25 to 0.6 V in size (Sivasubramani et al., VLSI Symposium 2007).", "limits": "There is no silicon channel, gate metal or fixed charge, and the layer was put at the interface by hand. The potentials have no explicit long-range electrostatics. PET-MAD's energies favour large dipoles more than r²SCAN's do, so it probably exaggerates differences between layers. The slab's free faces can set its gap. The melt's height is fixed by an assumed volume for each oxide, which the added thickness mostly repeats.", "note": "This is one small glass. Its step scatters from glass to glass by 0.6 to 1.2 V, depending on the layer, so only the mean of many is a prediction. A state's shares are as the DFT code divides it among the atoms, and another division would give other shares.", "zero_of_the_shifts": "The blank only adds HfO₂ to HfO₂, which should shift nothing, yet its vacuum step lies 0.26 ± 0.05 V from that of the stack with no layer, for an unknown cause. So the zero of these shifts is unsure by about that much, and those from the blank were mostly more negative than the measured ones.", "threshold_shift_of_all_cells_V": {"mean": -1.219, "standard_error": 0.075, "cells": 128, "mean_from_the_stack_with_no_layer": -0.954}, "r2SCAN": {"vacuum_step_hafnia_less_silica_eV": 0.519, "slab_gap_eV": 2.985, "highest_filled_state_shares": {"Si": 0.0, "O": 0.95, "Hf": 0.05, "Sr": 0.0, "Li": 0.0}, "lowest_empty_state_shares": {"Si": 0.17, "O": 0.7, "Hf": 0.01, "Sr": 0.09, "Li": 0.04}, "threshold_shift_V": -2.124, "largest_force_left_eV_per_angstrom": 0.079, "dopants": {"Li": {"effective_coordination_number": 2.08, "oxygen_bond_angstrom": 1.929, "share_of_its_oxygens_on_Si": 1.0, "share_of_its_oxygens_on_Hf": 0.25}, "Sr": {"effective_coordination_number": 4.37, "oxygen_bond_angstrom": 2.484, "share_of_its_oxygens_on_Si": 0.65, "share_of_its_oxygens_on_Hf": 0.55}}, "Si_O_Si_bridges": 39, "oxygens_on_one_Si": 17, "O_O_bonds": 0}, "structure_from_the_learned_potentials": {"cell_angstrom": [10.5, 10.5, 29.0], "elements": "Si Si O O Si O O Si O Si Si Si O O O O Si Si O O O O Si O O O O O Si O Si O O O O O Si O Si O Si O O O O O O O O O Si O Si Si Si Si O Si O O O O O Si Si O O O O O O Si O Hf O Hf O O O O O O O O O Hf O Hf Hf O O O O O O Hf Hf O Hf Hf O O O O O O Hf Hf O Hf Hf Hf O O Hf O Hf O O Hf O Hf O O Hf Hf O Hf O O O O O O Hf O O O O Hf O Hf O O O Sr O Sr Li Sr O O Sr O Sr Sr O O Li", "tags": "011000010001101000101101010110100101011010111000000101110001111011010101222121111121211212211212111121122221112122212222222212112221112211221111111111111111111", "positions_angstrom": [[4.136, 7.156, 6.44], [5.894, 10.068, 13.254], [7.504, 2.469, 11.078], [8.192, 3.64, 8.758], [0.783, 10.255, 6.092], [3.46, 0.611, 9.124], [5.888, 6.121, 8.658], [1.032, 3.836, 19.165], [10.328, 5.417, 8.037], [1.398, 2.364, 6.585], [1.23, 7.497, 6.011], [4.169, 7.559, 12.206], [7.084, 9.122, 12.795], [1.045, 3.868, 6.161], [2.532, 2.769, 10.081], [9.166, 0.664, 8.957], [3.33, 0.616, 7.516], [4.938, 7.411, 9.055], [5.0, 6.684, 13.166], [4.761, 0.127, 6.977], [3.195, 0.734, 14.335], [4.253, 9.224, 12.774], [5.347, 4.935, 7.636], [5.801, 10.256, 14.83], [4.253, 4.158, 8.546], [5.791, 0.892, 12.306], [7.31, 9.97, 7.193], [1.357, 6.526, 9.944], [9.676, 5.344, 12.316], [4.71, 5.647, 6.321], [8.576, 3.385, 10.337], [0.608, 2.029, 7.966], [0.932, 1.259, 5.456], [1.021, 0.582, 10.134], [3.703, 7.352, 7.999], [3.27, 5.053, 10.908], [5.804, 9.42, 7.261], [5.022, 3.054, 10.889], [7.931, 6.101, 16.541], [8.168, 1.87, 6.811], [10.481, 1.522, 9.348], [9.794, 10.191, 6.688], [6.278, 3.34, 13.296], [1.483, 9.728, 13.312], [0.827, 5.184, 12.137], [0.265, 6.257, 5.568], [1.03, 7.616, 7.64], [5.348, 8.243, 6.193], [2.071, 10.156, 7.11], [5.714, 8.797, 8.765], [7.937, 3.423, 7.185], [10.028, 2.676, 10.356], [8.584, 0.428, 7.435], [2.538, 1.168, 10.306], [3.822, 3.767, 10.096], [1.978, 5.947, 11.298], [6.418, 3.913, 7.008], [10.377, 4.962, 6.474], [2.784, 7.264, 5.583], [4.578, 7.524, 10.614], [9.382, 6.93, 12.431], [8.818, 4.892, 10.903], [6.614, 7.081, 16.496], [0.256, 6.779, 8.805], [2.948, 10.329, 13.049], [9.149, 4.418, 13.479], [2.973, 2.084, 6.887], [9.411, 7.439, 9.356], [0.846, 8.879, 5.241], [8.783, 6.713, 15.327], [8.918, 4.305, 6.23], [6.111, 2.475, 12.005], [3.6, 0.359, 23.695], [10.22, 7.357, 22.232], [6.086, 2.108, 21.932], [8.04, 5.894, 19.804], [6.084, 5.606, 21.939], [7.166, 7.695, 19.791], [7.128, 1.986, 17.919], [4.908, 3.676, 20.053], [7.636, 3.885, 19.537], [2.257, 0.328, 19.55], [0.835, 9.105, 21.939], [6.074, 5.671, 18.868], [0.833, 5.608, 21.945], [0.402, 7.162, 18.078], [10.003, 9.11, 18.036], [2.307, 2.108, 23.324], [5.984, 0.403, 18.577], [8.849, 3.856, 23.7], [8.81, 2.112, 21.736], [2.394, 4.093, 20.017], [9.987, 0.342, 20.085], [3.563, 2.114, 21.74], [4.569, 9.413, 18.063], [10.22, 3.857, 22.229], [3.398, 2.157, 19.562], [4.631, 1.846, 17.991], [5.703, 7.655, 18.18], [8.61, 2.086, 19.508], [6.085, 9.106, 21.936], [9.719, 7.284, 20.063], [8.824, 6.232, 17.919], [3.561, 9.105, 21.743], [3.598, 3.857, 23.698], [8.807, 5.606, 21.743], [2.306, 5.606, 23.328], [3.3, 9.079, 19.65], [1.133, 6.933, 16.301], [8.606, 9.167, 19.575], [2.306, 9.106, 23.327], [0.627, 0.467, 18.29], [8.849, 0.36, 23.69], [8.847, 7.357, 23.702], [7.555, 9.105, 23.324], [0.882, 5.099, 18.191], [10.223, 0.357, 22.223], [6.408, 3.856, 23.75], [3.558, 5.606, 21.742], [7.557, 2.108, 23.32], [3.598, 7.356, 23.697], [4.973, 0.358, 22.225], [6.41, 0.359, 23.75], [1.158, 3.855, 23.756], [3.897, 5.53, 19.389], [7.555, 5.606, 23.327], [1.659, 0.011, 16.664], [5.997, 3.696, 18.12], [1.16, 0.358, 23.75], [1.157, 7.359, 23.759], [6.407, 7.358, 23.752], [1.838, 7.862, 19.247], [7.466, 0.411, 19.964], [3.925, 6.802, 17.843], [4.969, 3.857, 22.224], [8.809, 9.103, 21.741], [4.713, 0.424, 20.167], [4.588, 7.444, 20.151], [0.835, 2.109, 21.936], [4.97, 7.355, 22.226], [3.061, 0.724, 11.716], [1.106, 0.805, 14.982], [7.181, 9.374, 17.912], [10.194, 3.619, 20.049], [4.077, 4.284, 17.725], [7.917, 9.228, 15.571], [9.707, 0.277, 14.877], [8.946, 2.758, 15.396], [4.188, 0.159, 15.822], [6.892, 5.55, 13.824], [2.549, 7.189, 12.217], [0.905, 2.704, 15.271], [2.226, 4.643, 16.194], [9.683, 1.768, 17.854], [8.814, 8.896, 11.176], [0.4, 7.693, 14.258], [7.33, 4.56, 16.466], [1.597, 2.472, 18.427], [8.279, 5.945, 9.308]]}, "structure_after_r2SCAN": {"cell_angstrom": [10.5, 10.5, 29.0], "elements": "Si Si O O Si O O Si O Si Si Si O O O O Si Si O O O O Si O O O O O Si O Si O O O O O Si O Si O Si O O O O O O O O O Si O Si Si Si Si O Si O O O O O Si Si O O O O O O Si O Hf O Hf O O O O O O O O O Hf O Hf Hf O O O O O O Hf Hf O Hf Hf O O O O O O Hf Hf O Hf Hf Hf O O Hf O Hf O O Hf O Hf O O Hf Hf O Hf O O O O O O Hf O O O O Hf O Hf O O O Sr O Sr Li Sr O O Sr O Sr Sr O O Li", "tags": "011000010001101000101101010110100101011010111000000101110001111011010101222121111121211212211212111121122221112122212222222212112221112211221111111111111111111", "positions_angstrom": [[4.136, 7.156, 6.44], [6.023, 10.045, 13.134], [7.521, 2.56, 11.108], [8.192, 3.64, 8.758], [0.783, 10.255, 6.092], [3.46, 0.611, 9.124], [5.888, 6.121, 8.658], [1.341, 3.879, 19.102], [10.328, 5.417, 8.037], [1.398, 2.364, 6.585], [1.23, 7.497, 6.011], [4.223, 7.532, 12.2], [7.197, 9.13, 12.593], [1.045, 3.868, 6.161], [2.52, 2.782, 10.054], [9.166, 0.664, 8.957], [3.33, 0.616, 7.516], [4.938, 7.411, 9.055], [5.09, 6.679, 13.144], [4.761, 0.127, 6.977], [3.353, 0.69, 14.277], [4.345, 9.202, 12.687], [5.347, 4.935, 7.636], [5.967, 10.191, 14.713], [4.253, 4.158, 8.546], [5.85, 0.889, 12.231], [7.31, 9.97, 7.193], [1.368, 6.533, 9.944], [9.744, 5.351, 12.304], [4.71, 5.647, 6.321], [8.594, 3.44, 10.339], [0.608, 2.029, 7.966], [0.932, 1.259, 5.456], [1.022, 0.598, 10.144], [3.703, 7.352, 7.999], [3.306, 5.051, 10.886], [5.804, 9.42, 7.261], [5.028, 3.016, 10.833], [8.21, 6.13, 16.461], [8.168, 1.87, 6.811], [10.476, 1.533, 9.351], [9.794, 10.191, 6.688], [6.154, 3.349, 13.282], [1.601, 9.729, 13.193], [0.884, 5.085, 12.089], [0.265, 6.257, 5.568], [1.03, 7.616, 7.64], [5.348, 8.243, 6.193], [2.071, 10.156, 7.11], [5.714, 8.797, 8.765], [7.937, 3.423, 7.185], [10.029, 2.693, 10.349], [8.584, 0.428, 7.435], [2.546, 1.185, 10.301], [3.828, 3.754, 10.085], [2.003, 5.922, 11.286], [6.418, 3.913, 7.008], [10.377, 4.962, 6.474], [2.784, 7.264, 5.583], [4.586, 7.496, 10.602], [9.61, 6.951, 12.398], [8.867, 4.952, 10.871], [6.879, 7.093, 16.399], [0.256, 6.779, 8.805], [3.074, 10.32, 12.981], [9.148, 4.412, 13.419], [2.973, 2.084, 6.887], [9.437, 7.488, 9.348], [0.846, 8.879, 5.241], [9.036, 6.731, 15.227], [8.918, 4.305, 6.23], [6.104, 2.486, 11.984], [3.903, 0.411, 23.605], [10.523, 7.408, 22.141], [6.389, 2.159, 21.841], [8.318, 5.93, 19.73], [6.387, 5.658, 21.848], [7.457, 7.737, 19.708], [7.424, 2.034, 17.799], [5.205, 3.715, 19.956], [7.92, 3.924, 19.442], [2.558, 0.376, 19.433], [1.138, 9.157, 21.849], [6.355, 5.713, 18.786], [1.136, 5.659, 21.855], [0.696, 7.218, 18.028], [10.282, 9.142, 17.96], [2.61, 2.159, 23.233], [6.278, 0.45, 18.48], [9.152, 3.907, 23.61], [9.112, 2.164, 21.646], [2.695, 4.116, 19.965], [10.28, 0.392, 19.99], [3.865, 2.166, 21.649], [4.86, 9.467, 17.965], [10.523, 3.908, 22.138], [3.691, 2.196, 19.484], [4.918, 1.892, 17.904], [5.988, 7.697, 18.099], [8.899, 2.137, 19.428], [6.388, 9.158, 21.846], [10.01, 7.319, 19.963], [9.102, 6.255, 17.83], [3.864, 9.156, 21.653], [3.901, 3.908, 23.608], [9.11, 5.658, 21.653], [2.609, 5.657, 23.238], [3.606, 9.132, 19.572], [1.414, 6.941, 16.244], [8.887, 9.207, 19.493], [2.609, 9.157, 23.236], [0.909, 0.509, 18.225], [9.152, 0.411, 23.6], [9.15, 7.408, 23.611], [7.858, 9.157, 23.234], [1.195, 5.165, 18.161], [10.526, 0.409, 22.133], [6.71, 3.907, 23.659], [3.86, 5.658, 21.651], [7.86, 2.159, 23.23], [3.9, 7.408, 23.606], [5.276, 0.409, 22.135], [6.713, 0.41, 23.659], [1.46, 3.907, 23.665], [4.184, 5.583, 19.307], [7.858, 5.657, 23.236], [1.829, 0.015, 16.539], [6.261, 3.733, 18.042], [1.463, 0.409, 23.659], [1.46, 7.41, 23.669], [6.71, 7.409, 23.662], [2.127, 7.942, 19.174], [7.757, 0.459, 19.859], [4.205, 6.865, 17.766], [5.272, 3.908, 22.134], [9.112, 9.154, 21.651], [5.011, 0.472, 20.07], [4.886, 7.496, 20.055], [1.138, 2.16, 21.846], [5.273, 7.406, 22.135], [3.134, 0.776, 11.689], [1.259, 0.82, 14.878], [7.468, 9.407, 17.811], [10.49, 3.654, 19.96], [4.353, 4.341, 17.636], [8.099, 9.223, 15.473], [9.863, 0.28, 14.742], [9.135, 2.737, 15.457], [4.37, 0.131, 15.78], [6.912, 5.468, 13.919], [2.601, 7.14, 12.23], [1.063, 2.709, 15.168], [2.466, 4.634, 16.141], [9.974, 1.812, 17.767], [9.128, 8.961, 11.261], [0.62, 7.696, 14.256], [7.585, 4.596, 16.384], [1.889, 2.526, 18.333], [8.222, 6.079, 9.401]]}, "run_times": ["melt and quench of 2 cells with the learned potential PET-MAD, 64 runs (159 atoms): 2,457 to 6,247 s each on 4 vCPUs (AMD EPYC, Intel Xeon).", "r²SCAN relaxation, 128 runs (159 atoms): 148 to 805 s each on 16 vCPUs (AMD EPYC, Intel Xeon).", "HSE06 single point, 4 runs (159 atoms): 485 to 818 s each on 16 vCPUs (AMD EPYC, Intel Xeon)."]}